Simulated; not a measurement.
{"formula": "Fr5CuO2Te", "space_group": "P4/mmm", "property": "spin–orbit splittings at the band edges", "method": {"name": "r²SCAN with spin–orbit coupling", "program": "dft", "known_error": "In our tests on 11 semiconductors with no atom heavier than tellurium, r²SCAN's split-off energies were typically 5% under the measured ones (in Carrier and Wei, arXiv:cond-mat/0403409), while its gaps are usually too narrow, and its spin splittings have had only one test against measurement (Sakano et al., arXiv:1205.3005)."}, "notes": ["The bands, and so the gap, were made self-consistent with spin–orbit coupling, with no atom moved.", "The crystal has an inversion, which with time reversal keeps every level twofold, so no band's spins are split.", "The remaining notes are on the crystal's structure and ground state.", "Nearly all the compounds of Fr from which the hull is built are copies of like elements' compounds, so a missing competing phase is likelier than usual.", "r²SCAN+rVV10 puts Cu's and Ag's filled d levels too high, so such a compound's gap is typically 0.6 to 1.1 eV too narrow, and can close."], "values": {"r²SCAN_gap_without_the_coupling_eV": 0.56, "r²SCAN_gap_with_the_coupling_eV": 0.56, "valence_top_at": "Z", "conduction_bottom_at": "Γ", "valence_spin_splitting_meV": 0, "valence_spin_splitting_coefficient_α_eV_Å": 0, "conduction_spin_splitting_meV": 0, "conduction_spin_splitting_coefficient_α_eV_Å": 0}, "structure": {"cell": {"a": 6.039, "c": 9.607}, "sites": [["Fr", "1a", 0, 0, 0], ["Fr", "4i", 0, 0.5, 0.2762], ["Cu", "1b", 0, 0, 0.5], ["O", "2g", 0, 0, 0.3142], ["Te", "1c", 0.5, 0.5, 0]], "relaxed_in": "r²SCAN+rVV10", "starting_structure": "a guess, made by putting other elements into another crystal's structure, with its cell estimated from like compounds, by learned potentials and a fit to DFT's volumes"}, "ground_state": {"method": "r²SCAN+rVV10", "program": "dft", "energy_above_hull_meV_per_atom": 0, "magnetic_order": "none"}, "notes_on_the_results": {"notes": ["Without the coupling, neither edge is a threefold level that lies clear of the other bands, so no split-off energy is given."]}, "run_times": {"this_property": ["r²SCAN single point, 2 runs (9 atoms): 29 s (36 k-points) and 73 s (108 k-points) on 4 vCPUs (Intel Xeon).", "r²SCAN single point with band energies, 2 runs (9 atoms, 64 k-points): 46 s (bands at 11 k-points) and 2.5 min (bands at 64 k-points) on 4 vCPUs (Intel Xeon).", "r²SCAN+SOC single point with band energies (9 atoms, 75 k-points, with a search for the band edges over many further k-points): 5.4 min on 16 vCPUs (Intel Xeon).", "Together these used 1.8 vCPU-hours."]}}